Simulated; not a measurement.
{"formula": "Hf3TiZn8", "space_group": "P3m1", "property": "electric field gradients and quadrupole couplings", "method": {"name": "r²SCAN", "program": "dft", "known_error": "In our tests on 74 crystals, none a known magnet or with a U, 83 quadrupole couplings lay typically 10% from the measured ones, but small ones can be far off, and in four salts with nearly degenerate d orbitals Fe's Mössbauer splittings were mostly 1.6 to 3 times too large."}, "notes": ["The gradients are for atoms at rest. Vzz is the tensor's principal value of largest size. A coupling is the size of eQVzz/h, for the isotope's tabulated quadrupole moment Q (Stone, IAEA, INDC(NDS)-0833, 2021). A site's number counts its element's sites in the structure's order.", "Spin–orbit coupling is left out, which can move the gradients at and beside Hf. In our tests it moved some heavy elements' by next to nothing, and Bi's in Bi₂Se₃ by over half.", "The gradients are those of the magnetic state, whose order, uneven filling of the orbitals or slight distortion can give a site a gradient or an asymmetry that the structure's symmetry forbids. Where it makes a site's atoms differ, the largest is given. An NQR line leaves out the hyperfine field of that order, which would split it.", "The remaining notes are on the crystal's structure and ground state.", "r²SCAN can give a metal moments that are too large, or that the real one lacks, and can choose the wrong order."], "caution": "Some of these results are doubtful; see the notes after them.", "values": {"sites": {"Hf1": {"Vzz_1e21_V_per_m2": -4.21, "asymmetry": 0.0, "isotope": "177Hf", "quadrupole_coupling_size_MHz": 343, "highest_NQR_line_MHz": 73.4}, "Hf2": {"Vzz_1e21_V_per_m2": -1.97, "asymmetry": 0.0, "isotope": "177Hf", "quadrupole_coupling_size_MHz": 161, "highest_NQR_line_MHz": 34.5}, "Hf3": {"Vzz_1e21_V_per_m2": 4.33, "asymmetry": 0.0, "isotope": "177Hf", "quadrupole_coupling_size_MHz": 353, "highest_NQR_line_MHz": 75.7}, "Ti": {"Vzz_1e21_V_per_m2": -0.4, "asymmetry": 0.0, "isotope": "49Ti", "quadrupole_coupling_size_MHz": 2.41, "highest_NQR_line_MHz": 0.516}, "Zn1": {"Vzz_1e21_V_per_m2": 3.16, "asymmetry": 0.0, "Vzz_axis": "along c", "isotope": "67Zn", "quadrupole_coupling_size_MHz": 9.32, "highest_NQR_line_MHz": 2.8}, "Zn2": {"Vzz_1e21_V_per_m2": 2.24, "asymmetry": 0.0, "Vzz_axis": "along c", "isotope": "67Zn", "quadrupole_coupling_size_MHz": 6.62, "highest_NQR_line_MHz": 1.98}, "Zn3": {"Vzz_1e21_V_per_m2": 3.71, "asymmetry": 0.39, "Vzz_axis": "at right angles to c", "isotope": "67Zn", "quadrupole_coupling_size_MHz": 10.9, "highest_NQR_line_MHz": 3.19}, "Zn4": {"Vzz_1e21_V_per_m2": 3.26, "asymmetry": 0.14, "Vzz_axis": "at right angles to c", "isotope": "67Zn", "quadrupole_coupling_size_MHz": 9.61, "highest_NQR_line_MHz": 2.87}}}, "structure": {"cell": {"a": 5.14, "c": 8.283}, "sites": [["Hf", "1a", 0, 0, 0], ["Hf", "1a", 0, 0, 0.3715], ["Hf", "1b", "1/3", "2/3", 0.5115], ["Ti", "1b", "1/3", "2/3", 0.8737], ["Zn", "1c", "2/3", "1/3", 0.4402], ["Zn", "1c", "2/3", "1/3", 0.9384], ["Zn", "3d", 0.4949, 0.5051, 0.1879], ["Zn", "3d", 0.8381, 0.1619, 0.6899]], "relaxed_in": "r²SCAN", "starting_structure": "a calculated one from the Alexandria database"}, "ground_state": {"method": "r²SCAN", "program": "dft", "energy_above_hull_meV_per_atom": 0, "magnetic_order": "antiferromagnetic", "kind_of_order_is_decided_in_this_method": false}, "notes_on_the_results": {"notes": ["At Hf1, Hf2, Hf3 and Ti, a coarser mesh of k-points may change the gradient by up to a quarter, or by 0.04 × 10²¹ V/m² where it is small.", "The remaining notes are on the crystal's structure and ground state.", "The magnetic order is undecided, since the lowest states are too close to rank with confidence."]}, "run_times": {"this_property": ["r²SCAN single point with electric field gradients, 2 runs (24 atoms, spin-polarised): 4.3 min (300 k-points) and 8.2 min (588 k-points) on 16 vCPUs (Intel Xeon)."]}}